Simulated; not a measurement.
{"formula": "AgCuPuO5", "space_group": "C2/c", "property": "relaxed structure and formation energy", "method": {"name": "r²SCAN+U (U = 3 eV on Cu)", "program": "dft", "known_error": "On oxides, oxysalts and halides of mono- and divalent Cu in our tests, each left out of the fit of its elements' energies, it missed measured formation enthalpies by 0.02 eV per atom on average."}, "notes": ["A learned potential took the relaxation's first steps, and DFT finished it. No distortion of lower symmetry was looked for, except any that an order of spins or orbitals brings, so the crystal may be unstable against one.", "The values with spin–orbit coupling rest on a further run, with no atom moved and the spins started along c. All the others leave it out. With Pa to Cm we haven't tested the coupling's effect on the formation energy against measurement, and it can differ much between functionals and between programs.", "The hull is built from a list of measured and predicted phases of these elements, in the same method. Most of those were relaxed by a learned potential and then loosely by DFT, which in a few left the potential's cell as it was.", "The energies of the metals with a U, and of O₂, F₂ and Cl₂, each have a shift that is fitted to measured formation enthalpies.", "The density takes Pu's mass number as 244.", "A label such as O1 counts that element's sites, in the structure's order.", "Our list of phases has no other structure of this formula, so none was compared.", "A partly filled 5f shell has several states in r²SCAN, and a calculation can end in one that is up to 0.1 eV per atom above the lowest, with another gap and another ranking of the magnetic orders.", "The moments on plutonium are the spins alone, without the orbital moment, which opposes the spin and is usually as large or larger. The real moments on plutonium, and their order, may be quite different, or they may vanish.", "Plutonium has no stable isotope, so this crystal is radioactive.", "Its gap is called direct or indirect in the zone of the magnetic cell, which is twice as large as the crystal's primitive cell and folds its bands. r²SCAN puts the filled 5f levels of plutonium too high and the empty ones too low, so the real gap may be much wider than r²SCAN's, as it was by 1.5 to 2 eV in our tests of three dioxides.", "r²SCAN+U can choose the wrong magnetic order, or give one to a crystal that really has none.", "Where Cu is beyond divalent, the gap and the moments can be false: r²SCAN with a U gave both to LaCuO₃, whose films are paramagnetic metals (Wang et al., arXiv:2504.07369, 2025)."], "caution": "Some of these results are doubtful; see the notes after them.", "values": {"formation_energy_eV_per_atom": -1.518, "energy_above_hull_meV_per_atom": 124, "band_gap_eV": 0.41, "gap_is_direct": false, "least_direct_gap_eV": 0.44, "density_g_per_cm3": 7.15, "volume_Å3_per_atom": 14.39, "magnetic_order": "antiferromagnetic", "kind_of_order_is_decided_in_this_method": true, "net_moment_μB_per_formula_unit": 0.0, "formation_energy_with_spin_orbit_eV_per_atom": -1.592, "band_gap_with_spin_orbit_eV": 0.41, "dimensions_of_bonding": 3, "is_polar": false, "nearest_neighbours_Å": {"Pu–O": 1.87, "Cu–O": 1.91, "Ag–O": 2.19}, "neighbours": {"Ag": "5 O (2 at 2.19, 1 at 2.31 and 2 at 2.95 Å) [2 more O at 3.24 Å]", "Cu": "4 O (2 at 1.91 and 2 at 1.94 Å) [CuO₄, with angles of 87, 99, 106 and 136°]", "Pu": "6 O (2 at 1.87, 2 at 2.05 and 2 at 2.13 Å) [PuO₆ octahedron, uneven bonds]", "O1": "2 Pu at 2.13 Å and 1 Ag at 2.31 Å", "O2": "1 Pu at 1.87 Å, 1 Cu at 1.94 Å and 1 Ag at 2.95 Å", "O3": "1 Cu at 1.91 Å, 1 Pu at 2.05 Å and 1 Ag at 2.19 Å"}, "shortest_distances_of_other_pairs_Å": {"Cu–Pu": 3.41, "Ag–Pu": 3.49, "Cu–Cu": 3.53, "Ag–Cu": 3.74, "Ag–Ag": 3.75, "Pu–Pu": 3.85}, "lowest_mixture_of_other_formulas": [{"formula": "Ag2Pu2O7", "space_group": "C2/m", "share_of_atoms": 0.688, "formation_energy_eV_per_atom": -2.092, "structure_is_by_analogy": true}, {"formula": "CuO", "space_group": "C2/c", "share_of_atoms": 0.25, "formation_energy_eV_per_atom": -0.813, "structure_is_from": "the Materials Project"}, {"formula": "O2", "share_of_atoms": 0.062}], "energy_above_that_mixture_meV_per_atom": 124}, "structure": {"cell": {"a": 7.212, "b": 10.045, "c": 6.968, "beta": 114.17}, "sites": [["Ag", "4e", 0, 0.0689, 0.25], ["Cu", "4e", 0, 0.4705, 0.25], ["Pu", "4c", 0.25, 0.25, 0], ["O", "4e", 0, 0.8394, 0.25], ["O", "8f", 0.0786, 0.3309, 0.1062], ["O", "8f", 0.2294, 0.4145, 0.8174]], "relaxed_in": "r²SCAN+U (U = 3 eV on Cu)", "before_relaxation": {"source": "a calculated one from the Alexandria database", "space_group": "C2/c", "cell": {"a": 6.864, "b": 9.772, "c": 7.673, "beta": 113.71}, "sites": [["Ag", "4e", 0, 0.0693, 0.25], ["Cu", "4e", 0, 0.4595, 0.25], ["Pu", "4c", 0.25, 0.25, 0], ["O", "4e", 0, 0.8361, 0.25], ["O", "8f", 0.0407, 0.3251, 0.0793], ["O", "8f", 0.2484, 0.4261, 0.8501]]}}, "notes_on_the_results": {"notes": ["Through its 5 O, Ag shares edges with 1 Cu and 2 Pu, and corners with 2 Cu and 2 Pu. Through its 4 O, Cu shares an edge with 1 Ag, and corners with 2 Ag and 4 Pu. Through its 6 O, Pu shares edges with 2 Ag, and corners with 2 Ag, 4 Cu and 2 Pu (Pu–O–Pu 130°).", "The formation energy is relative to fcc Ag, Cu's fitted energy, distorted δ-Pu (not its usual form, antiferromagnetic in r²SCAN, unlike the real metal) and O₂'s fitted energy.", "Occupations of the d shells' natural orbitals, out of 1 for each spin, with U = 3 eV on Cu: Cu, majority 0.99 × 4, 0.98 and minority 0.99 × 3, 0.98, 0.40.", "The electrons with a U may settle in several states, and this is the lowest that a search found in this cell.", "Spin–orbit coupling changes the gap by at most a third, and on average narrows the direct gaps by under a third of the least one, so the bands are taken not to be inverted by it. Its band edges weren't searched for again with spin–orbit coupling, so its gap with that may be too wide."]}, "run_times": {"relaxation_and_ground_state": ["The learned potential PET-OMat, first guess at the structure, which DFT may not use (16 atoms): 13 s on 4 vCPUs (AMD EPYC).", "r²SCAN+U single point, 9 runs: from 40 s to 1.9 min (both of those: 16 atoms, 45 k-points, spin-polarised) on 4 vCPUs, summing to 11 min.", "r²SCAN+U single point, 35 runs (spin-polarised): from 20 s (16 atoms, 96 k-points, light settings) to 5.3 min (32 atoms, 32 k-points, light settings) on 16 vCPUs (Intel Xeon), summing to 54 min.", "r²SCAN+U search for the lowest filling of the orbitals, 2 runs (spin-polarised, light settings): 67 s (16 atoms, 12 k-points) and 85 s (32 atoms, 8 k-points) on 4 vCPUs.", "r²SCAN+U relaxation, 5 runs (spin-polarised): from 48 s (16 atoms, 84 k-points, 2 steps) to 8.2 min (16 atoms, 84 k-points, 12 steps) on 16 vCPUs (Intel Xeon), summing to 25 min.", "r²SCAN+U single point with band energies, 4 runs (32 atoms, spin-polarised): from 2.0 min (32 k-points, bands at 13 k-points) to 6.8 min (90 k-points, bands at 123 k-points) on 16 vCPUs (Intel Xeon), summing to 15 min.", "r²SCAN+U+SOC single point with band energies (32 atoms, 32 k-points, bands at 13 k-points): 14 min on 16 vCPUs (Intel Xeon).", "Together these used 30 vCPU-hours."]}}